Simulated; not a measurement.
{"title": "The residual resistivity of amorphous ScSi", "composition, at.%": {"Sc": 50.0, "Si": 50.0}, "the perfect crystal": "ScSi (CrB type), Cmcm (63)", "series": ["The residual resistivity of amorphous Sc–Si", "The residual resistivity of ScSi (CrB type) as it loses its order", "The residual resistivity of amorphous silicides"], "method": "The Kubo–Greenwood formula, summed by our own script on the levels and velocities of plane-wave PAW DFT in VASP 6.6.1, in r²SCAN, PBEsol and LDA, all on structures that PBEsol relaxed at 400 eV on 2×2×2 k-points. Each method has one self-consistent run on each cell, on 8 other inequivalent k-points, at 400 eV, with a Gaussian smearing of 0.1 eV and the PBE PAW datasets Si and Sc_sv. The runs have no spin, and no moments were tried. A periodic cell conducts perfectly by itself, so each one's conductivity, as a mean over directions, was summed with an added scattering rate η of 0.1 to 0.5 eV (a Lorentzian's half width), and fitted to 1/(ρ + aη) + cη. The result is the cells' mean ρ, and the extrapolation is our own. The atoms are at rest, so it leaves out phonons, as well as grain boundaries, surfaces, spin–orbit coupling and localisation beyond the cell.", "structures found by": "Three glasses of 140 atoms in a cube were quenched on the learned potential PET-MAD-XS, which has no spin, with every mass set to 40 u. Each random packing was held at 3200 K for 4 ps, cooled to 960 K at a fixed volume, in 20 ps, and then further at zero pressure. The learned potential PET-MAD relaxed its atoms, and PBEsol then relaxed those and its volume. That is a far faster quench than any real one, and a deposited film may be less dense, differently ordered, partly crystalline or of several phases.", "our tests": "We haven't tested the size of the glass's cell, or the speed of its quench.", "lab check": "This method missed its lab check on glasses. r²SCAN (or PBEsol, for one with moments) was off by a factor of 1.5 on average, where our limit for passing is 1.35, against the measured resistivities of 14 amorphous alloys of transition metals with Si, Al or N. It was too low for 12 of them, and sevenfold too low for the richest in Si. It also put two of Ti with Si in the wrong order, among three pairs that differ only in composition. All were of two elements, only one had N, and none had Cu, Ru, Rh, Ir, B, C, O or two transition metals.", "results": {"r²SCAN": {"the residual resistivity, in µΩ·cm": 239, "the same from each cell alone, µΩ·cm": [238, 233, 245], "the same from η of 0.2 to 0.6 eV, µΩ·cm": 238, "states at the Fermi level, per eV and atom": 0.58, "the perfect crystal's states there": 0.49, "energy over the perfect crystal, eV per atom": 0.28}, "PBEsol": {"the residual resistivity, in µΩ·cm": 224, "the same from each cell alone, µΩ·cm": [224, 219, 231], "the same from η of 0.2 to 0.6 eV, µΩ·cm": 225, "states at the Fermi level, per eV and atom": 0.66, "the perfect crystal's states there": 0.54, "energy over the perfect crystal, eV per atom": 0.271}, "LDA": {"the residual resistivity, in µΩ·cm": 226, "the same from each cell alone, µΩ·cm": [225, 220, 232], "the same from η of 0.2 to 0.6 eV, µΩ·cm": 226, "states at the Fermi level, per eV and atom": 0.68, "the perfect crystal's states there": 0.55, "energy over the perfect crystal, eV per atom": 0.274}}, "the methods' range, as % of their mean": 7, "each element's rough share of the states at the Fermi level within the atoms' spheres, in r²SCAN, %": {"Sc": 88, "Si": 12}, "the relaxed cells, in PBEsol": {"density, g/cm³": 3.31, "the perfect crystal's density, g/cm³": 3.43, "swelling over the perfect crystal with as many atoms, % by volume (unsure by 0.5 points or more)": 3.7, "shortest and typical distance from an atom of the first element to the nearest of the second, Å": {"Sc–Sc": [2.61, 3.13], "Sc–Si": [2.45, 2.67], "Si–Si": [2.28, 2.41]}}, "the first cell": {"vectors, Å": [[13.677, 0.0, 0.0], [0.0, 13.677, 0.0], [0.0, 0.0, 13.677]], "atoms, Å": [["Si", 7.98, 12.86, 3.48], ["Si", 0.91, 9.98, 7.95], ["Si", 11.78, 12.95, 4.59], ["Si", 6.59, 2.87, 9.08], ["Si", 7.25, 6.63, 7.03], ["Si", 7.68, 8.59, 13.42], ["Si", 11.67, 11.45, 11.6], ["Si", 0.75, 13.04, 4.76], ["Si", 0.44, 3.33, 7.35], ["Si", 3.57, 3.78, 5.16], ["Si", 3.06, 0.2, 4.78], ["Si", 9.96, 1.98, 0.7], ["Si", 7.02, 10.85, 4.32], ["Si", 10.26, 2.85, 7.29], ["Si", 0.15, 4.58, 3.71], ["Si", 9.72, 10.65, 9.78], ["Si", 12.27, 5.44, 0.51], ["Si", 10.4, 2.59, 3.08], ["Si", 3.38, 6.82, 7.46], ["Si", 3.19, 3.81, 11.78], ["Si", 9.45, 3.7, 5.06], ["Si", 9.92, 4.38, 11.06], ["Si", 0.54, 1.65, 13.62], ["Si", 4.8, 13.34, 0.9], ["Si", 0.1, 12.15, 8.45], ["Si", 1.2, 11.34, 1.12], ["Si", 9.42, 0.55, 7.69], ["Si", 6.67, 7.57, 3.37], ["Si", 12.03, 0.78, 0.22], ["Si", 6.66, 0.98, 4.56], ["Si", 3.64, 11.19, 1.81], ["Si", 9.81, 8.75, 11.14], ["Si", 10.6, 12.59, 6.59], ["Si", 12.31, 1.45, 4.07], ["Si", 0.27, 7.1, 10.11], ["Si", 12.62, 6.34, 4.87], ["Si", 0.04, 5.06, 11.29], ["Si", 2.53, 0.29, 10.89], ["Si", 2.78, 3.15, 7.35], ["Si", 13.46, 9.32, 1.33], ["Si", 2.58, 7.71, 3.77], ["Si", 12.09, 11.93, 0.27], ["Si", 7.65, 0.86, 11.66], ["Si", 9.13, 7.41, 3.44], ["Si", 7.63, 12.26, 12.31], ["Si", 5.82, 2.07, 0.67], ["Si", 9.65, 10.6, 7.27], ["Si", 6.05, 0.52, 8.7], ["Si", 2.36, 6.33, 0.69], ["Si", 12.23, 1.4, 10.18], ["Si", 7.54, 10.34, 8.23], ["Si", 2.85, 9.26, 12.03], ["Si", 4.71, 10.48, 11.03], ["Si", 3.67, 13.52, 8.76], ["Si", 5.67, 2.23, 11.94], ["Si", 10.0, 5.24, 13.46], ["Si", 12.48, 11.21, 3.18], ["Si", 5.86, 3.43, 5.01], ["Si", 6.79, 6.75, 9.48], ["Si", 5.56, 4.79, 2.97], ["Si", 5.17, 10.65, 5.98], ["Si", 0.49, 8.22, 4.97], ["Si", 4.34, 6.59, 9.61], ["Si", 11.73, 9.1, 12.42], ["Si", 1.86, 2.43, 1.9], ["Si", 5.77, 8.19, 1.25], ["Si", 10.9, 8.86, 6.34], ["Si", 10.67, 10.36, 1.87], ["Si", 6.47, 5.53, 13.01], ["Si", 10.99, 6.25, 8.5], ["Sc", 13.53, 13.51, 2.15], ["Sc", 4.44, 4.47, 0.43], ["Sc", 13.15, 7.46, 7.42], ["Sc", 2.51, 12.07, 6.68], ["Sc", 11.85, 3.15, 12.43], ["Sc", 4.39, 1.98, 3.01], ["Sc", 12.16, 3.95, 9.18], ["Sc", 10.57, 7.76, 0.77], ["Sc", 7.63, 2.36, 6.71], ["Sc", 1.41, 10.43, 3.6], ["Sc", 10.1, 6.27, 6.0], ["Sc", 12.36, 9.58, 9.59], ["Sc", 8.35, 6.58, 11.62], ["Sc", 11.4, 6.58, 11.15], ["Sc", 2.78, 8.85, 1.0], ["Sc", 10.16, 0.04, 12.21], ["Sc", 9.47, 2.05, 9.88], ["Sc", 2.47, 8.47, 9.47], ["Sc", 8.12, 12.76, 9.62], ["Sc", 7.82, 6.1, 1.39], ["Sc", 9.84, 11.09, 4.51], ["Sc", 4.77, 9.43, 3.52], ["Sc", 3.27, 1.53, 13.22], ["Sc", 10.52, 13.24, 2.18], ["Sc", 0.96, 2.58, 10.97], ["Sc", 7.59, 0.09, 0.87], ["Sc", 10.78, 5.32, 3.0], ["Sc", 7.33, 9.83, 10.88], ["Sc", 9.6, 0.89, 4.98], ["Sc", 0.13, 7.41, 12.96], ["Sc", 5.22, 13.19, 11.35], ["Sc", 2.66, 6.43, 11.76], ["Sc", 2.69, 4.95, 2.92], ["Sc", 12.4, 0.92, 6.9], ["Sc", 1.11, 4.27, 13.64], ["Sc", 5.49, 8.54, 7.93], ["Sc", 4.6, 1.32, 6.5], ["Sc", 5.76, 10.69, 0.05], ["Sc", 8.61, 4.8, 8.68], ["Sc", 9.13, 8.11, 8.56], ["Sc", 5.64, 4.66, 10.8], ["Sc", 2.32, 11.45, 9.95], ["Sc", 5.3, 7.81, 12.04], ["Sc", 1.27, 2.22, 4.77], ["Sc", 2.0, 5.0, 9.16], ["Sc", 0.22, 6.87, 2.36], ["Sc", 12.15, 3.76, 5.57], ["Sc", 2.94, 11.94, 12.92], ["Sc", 11.3, 12.72, 9.23], ["Sc", 12.9, 10.85, 6.05], ["Sc", 5.13, 12.56, 3.69], ["Sc", 1.25, 0.94, 8.53], ["Sc", 5.29, 11.53, 8.55], ["Sc", 11.73, 8.66, 3.74], ["Sc", 7.55, 5.44, 4.66], ["Sc", 5.19, 4.71, 7.54], ["Sc", 3.99, 2.33, 9.71], ["Sc", 12.71, 2.97, 1.89], ["Sc", 8.0, 8.83, 5.66], ["Sc", 2.46, 13.49, 2.29], ["Sc", 4.77, 6.56, 5.12], ["Sc", 1.61, 5.6, 5.77], ["Sc", 2.76, 9.04, 6.21], ["Sc", 9.55, 10.69, 13.18], ["Sc", 7.66, 2.85, 2.77], ["Sc", 0.41, 10.37, 12.45], ["Sc", 8.07, 9.69, 2.2], ["Sc", 7.49, 12.59, 6.39], ["Sc", 13.67, 13.33, 11.74], ["Sc", 8.06, 3.27, 12.91]]}, "run_times": ["melting and quenching, on the learned potential PET-MAD-XS, 3 runs (140 atoms): 492 to 1,009 s each on 4 vCPUs (Intel Xeon).", "relaxations with the learned potential PET-MAD, and not DFT, 4 runs (140 to 192 atoms): 23 to 48 s each on 4 vCPUs (AMD EPYC, Intel Xeon).", "PBEsol relaxation, in VASP, 6 runs (140 to 192 atoms): 399 to 3,534 s each on 32 vCPUs (AMD EPYC, Intel Xeon).", "r²SCAN single point with optical matrix elements, in VASP, 6 runs (140 to 192 atoms): 1,603 to 3,341 s each on 32 vCPUs (AMD EPYC, Intel Xeon).", "PBEsol single point with optical matrix elements, in VASP, 6 runs (140 to 192 atoms): 1,280 to 2,100 s each on 32 vCPUs (AMD EPYC, Intel Xeon).", "LDA single point with optical matrix elements, in VASP, 6 runs (140 to 192 atoms): 995 to 2,797 s each on 32 vCPUs (AMD EPYC, Intel Xeon)."]}